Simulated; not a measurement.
{"formula": "Zr3Cu3Al2", "space_group": "P6_3/mcm", "property": "plasma frequency and Fermi velocity", "method": {"name": "r²SCAN", "program": "The DFT code and BoltzTraP2 26.3.1", "known_error": "In our tests on 28 metals, its plasma frequencies missed the measured ones by 13% in the median and were mostly too high, most of all in the magnets Fe and FeSn, at 1.7 and 2.6 times the measured."}, "notes": ["The sums over the Fermi surface are at 300 K, without spin–orbit coupling. The plasma frequency is Drude's, unscreened. All electrons are taken to have one mean free path λ, which isn't calculated. Correlations that make electrons heavier are left out."], "caution": "Some of these results are doubtful; see the notes after them.", "structure": {"cell": {"a": 7.705, "c": 5.194}, "sites": [["Zr", "6g", 0.2541, 0, 0.25], ["Cu", "6g", 0.596, 0, 0.25], ["Al", "4d", "1/3", "2/3", 0]], "relaxed_in": "r²SCAN", "starting_structure": "a calculated one from the Alexandria database"}, "values": {"plasma_frequency_eV": 2.48, "rms_fermi_velocity_1e5_m_per_s": 2.32, "resistivity_times_mean_free_path_1e-16_ohm_m2": 21.0, "lowest_plasma_frequency_eV": 2.07, "highest_plasma_frequency_eV": 3.13, "resistivity_times_mean_free_path_along_best_axis_1e-16_ohm_m2": 14.7, "resistivity_times_mean_free_path_along_worst_axis_1e-16_ohm_m2": 26.6}, "ground_state": {"method": "r²SCAN", "program": "dft", "energy_above_hull_meV_per_atom": 92, "magnetic_order": "none"}, "notes_on_the_results": {"notes": ["The plasma frequency is 2.07 eV in the ab plane and 3.13 along c, with a root mean square of 2.48. On their own k-mesh, these sums have 0.73 states per eV and atom at the Fermi level.", "The resistivity times λ is 26.6 × 10⁻¹⁶ Ω m² in the ab plane and 14.7 along c, with a harmonic mean of 21.0.", "A check of the slopes at some points suggests that the interpolation makes the plasma frequency about 6% too low."]}, "run_times": {"this_property": ["r²SCAN single point with band energies, 47 runs (16 atoms, 200 k-points): from 11 s (bands at 35 k-points) to 2.1 min (bands at 810 k-points) on 16 vCPUs, summing to 32 min.", "BoltzTraP2, band interpolation and Boltzmann transport, 6 runs (16 atoms): from 2 s (10 bands, 190 irreducible k-points) to 82 s (10 bands, 2,964 irreducible k-points) on 4 vCPUs (AMD EPYC), summing to 1.8 min.", "BoltzTraP2, band interpolation and Boltzmann transport, 2 runs (16 atoms, 10 bands): 6.5 min (7,812 irreducible k-points) and 28 min (16,192 irreducible k-points) on 32 vCPUs.", "Together these used 27 vCPU-hours."]}}